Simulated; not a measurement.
{"formula": "Sr2Ru3O10", "space_group": "P-1", "property": "barrier to an ion's migration", "of": {"ion": "Sr", "charge": 2, "mechanism": "interstitial", "path": "the easiest"}, "method": {"name": "a search for hops in the learned potential PET-OMat, which gave no path to be calculated in r²SCAN", "program": "UPET 0.3.1 and ASE 3.30", "known_error": "For insulators' own interstitials we have compared only four barriers with measurements, and plain r²SCAN was 0.2 to 0.4 eV too low for F in three fluorites, and 0.06 for Ag in AgBr; none of those tests was on a magnet."}, "notes": ["Within one search, any second potential only recalculates the energies, with no atom moved, and its figures aren't given here.", "The remaining notes are on the crystal's structure and ground state.", "r²SCAN can choose the wrong magnetic order, or give one to a crystal that really has none."], "caution": "The crystal's structure or ground state is in some doubt; see the notes after the results.", "values": {"barrier_eV": null}, "structure": {"cell": {"a": 5.873, "b": 6.189, "c": 6.404, "alpha": 75.55, "beta": 89.76, "gamma": 62.93}, "sites": [["Sr", "2i", 0.3212, 0.3408, 0.8521], ["Ru", "1a", 0, 0, 0], ["Ru", "2i", 0.2526, 0.9963, 0.5001], ["O", "2i", 0.111, 0.7606, 0.5565], ["O", "2i", 0.1432, 0.6638, 0.0792], ["O", "2i", 0.2589, 0.9995, 0.1971], ["O", "2i", 0.2712, 0.9742, 0.8085], ["O", "2i", 0.3811, 0.2419, 0.4622]], "relaxed_in": "r²SCAN", "starting_structure": "a calculated one from the Materials Project"}, "ground_state": {"method": "r²SCAN", "program": "dft", "energy_above_hull_meV_per_atom": 80, "magnetic_order": "antiferromagnetic"}, "notes_on_the_results": {"notes": ["No barrier is given, since in the learned potential PET-OMat the atoms round the interstitial rearrange too far for it to be followed from site to site, which can be a sign that the crystal itself is unstable. That rests on structures that the potential relaxed and DFT didn't.", "The remaining notes are on the crystal's structure and ground state.", "The crystal's relaxation began in space group C2/m with 15 atoms in the primitive cell, and didn't keep that symmetry.", "Without a U, the gap in r²SCAN of a compound with moments on an open d shell can be several times too narrow.", "The ground state leaves out spin–orbit coupling, which is strong on Ru, and can change or remove the moments, and with them the order and any gap."]}, "run_times": {"this_property": ["The learned potential PET-OMat, relaxations and nudged elastic bands for an interstitial's hops, unfinished (61 atoms): 68 s on 16 vCPUs (AMD EPYC)."]}}